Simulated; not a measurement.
{"formula": "Sr(HSeO3)2", "space_group": "P-1", "property": "band gap under pressure", "method": {"name": "r²SCAN+rVV10, from cells of slightly less and more volume with the shape and atoms relaxed, at 0 K", "program": "dft", "known_error": "In our tests of r²SCAN on nine mostly stiff crystals without moments, the gap's dE/d ln V was on average 1.0 eV from the measured one and its dE/dP 7 meV per GPa, though a soft crystal's error per GPa can be many times that."}, "notes": ["Its molecules, chains or layers are only weakly bound to one another, so the modulus, and any slope per GPa, is rough.", "The remaining notes are on the crystal's structure and ground state.", "The gap in r²SCAN+rVV10 is typically 20 to 30% too narrow, by our tests."], "caution": "Some of these results are doubtful; see the notes after them.", "values": {"gap_slope_with_pressure_meV_per_GPa": -9.2, "gap_slope_with_log_volume_eV": 0.26, "least_direct_gap_slope_with_log_volume_eV": -0.54, "hydrostatic_bulk_modulus_GPa": 28.7}, "structure": {"cell": {"a": 5.866, "b": 7.249, "c": 7.609, "alpha": 96.45, "beta": 104.37, "gamma": 106.39}, "sites": [["Sr", "2i", 0.166, 0.2817, 0.4469], ["H", "2i", 0.2461, 0.0359, 0.9465], ["H", "2i", 0.4385, 0.0454, 0.6909], ["Se", "2i", 0.1494, 0.7583, 0.2256], ["Se", "2i", 0.4272, 0.7013, 0.8617], ["O", "2i", 0.0516, 0.5579, 0.311], ["O", "2i", 0.0624, 0.9169, 0.3476], ["O", "2i", 0.2591, 0.1329, 0.0545], ["O", "2i", 0.2811, 0.8588, 0.7821], ["O", "2i", 0.4726, 0.5853, 0.6798], ["O", "2i", 0.4794, 0.8291, 0.3431]], "relaxed_in": "r²SCAN+rVV10", "starting_structure": "a calculated one from the Materials Project"}, "ground_state": {"method": "r²SCAN+rVV10", "program": "dft", "energy_above_hull_meV_per_atom": 0, "band_gap_eV": 4.74, "magnetic_order": "none"}, "notes_on_the_results": {"notes": ["With 2% less and more volume (steps of 0.02 in ln V), and the shape and atoms relaxed, the pressure changes by +0.62 and −0.53 GPa, which is a bulk modulus of 28.7 GPa. Each 1% of volume changes a by 0.09%, b by 0.17% and c by 0.81%, and the angles too.", "The r²SCAN+rVV10 gap changes by −7 meV when squeezed and by +4 meV when stretched, so dE/d ln V is 0.26 eV and dE/dP is −9.2 meV per GPa.", "The least direct gap changes by +15 meV when squeezed and by −7 meV when stretched, so its dE/d ln V is −0.54 eV and its dE/dP is 18.7 meV per GPa. The two sides differ, so that slope is rough.", "A slope of under 1 eV in the volume is within the method's error, so even its sign is unsure."]}, "run_times": {"this_property": ["r²SCAN+rVV10 relaxation in a fixed cell, 9 runs (22 atoms, 140 k-points): from 22 s (2 steps) to 80 s (7 steps) on 16 vCPUs (AMD EPYC), summing to 7.8 min.", "r²SCAN+rVV10 single point with band energies, 3 runs (22 atoms, 36 k-points): from 13 s (bands at 69 k-points) to 14 s (bands at 79 k-points) on 16 vCPUs (AMD EPYC), summing to 41 s.", "Together these used 2.3 vCPU-hours."]}}